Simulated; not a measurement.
{"formula": "Y3Ga4", "space_group": "Cmcm", "property": "relaxed structure and formation energy", "method": {"name": "r²SCAN", "program": "dft", "known_error": "On alloys and other crystals with few anions or none in our tests, it missed measured formation enthalpies by 0.05 eV per atom and volumes by 1.5% on average. Its competing phases and elements may have used any of our builds. Put on one zero, their energies agreed within 0.13 meV per atom in nine of ten, but about one magnetic run in fifty ended in another state."}, "notes": ["A learned potential took the relaxation's first steps, and DFT finished it. No distortion of lower symmetry was looked for, except any that an order of spins or orbitals brings, so the crystal may be unstable against one.", "The hull is built from a list of measured and predicted phases of these elements, in the same method. Most of those were relaxed by a learned potential and then loosely by DFT, which in a few left the potential's cell as it was.", "In our tests the cohesive energies of 22 transition metals missed by 0.4 eV per atom on average, and a compound carries its elements' errors in proportion.", "The states at the Fermi level are averaged over about 0.1 eV.", "A label such as Y1 counts that element's sites, in the structure's order.", "The formation energy is relative to hcp Y (ferromagnetic in r²SCAN, unlike the real metal; the moments lower that metal by about 40 meV per Y atom) and α-Ga."], "values": {"formation_energy_eV_per_atom": -0.692, "energy_above_hull_meV_per_atom": 77, "cohesive_energy_eV_per_atom": 4.08, "band_gap_eV": 0.0, "states_at_fermi_level_per_eV_per_atom": 0.5, "unenhanced_sommerfeld_coefficient_mJ_per_K2_per_mol_of_atoms": 1.17, "density_g_per_cm3": 5.83, "volume_Å3_per_atom": 22.19, "magnetic_order": "none", "dimensions_of_bonding": 3, "is_polar": false, "nearest_neighbours_Å": {"Ga–Ga": 2.58, "Y–Ga": 3.0}, "neighbours": {"Y1": "9 Ga at 3.00 to 3.47 Å and 6 Y (4 at 3.68 and 2 at 3.78 Å)", "Y2": "9 Ga at 3.02 to 3.48 Å and 5 Y (2 at 3.62, 2 at 3.68 and 1 at 3.78 Å)", "Ga1": "4 Ga at 2.65 Å and 8 Y (4 at 3.35, 2 at 3.47 and 2 at 3.48 Å)", "Ga2": "2 Ga at 2.58 Å (107° apart) and 7 Y (1 at 3.00, 4 at 3.02 and 2 at 3.17 Å)", "Ga3": "3 Ga (1 at 2.58 and 2 at 2.65 Å) and 6 Y (2 at 3.06, 2 at 3.09 and 2 at 3.11 Å)"}, "lowest_mixture_of_other_formulas": [{"formula": "YGa", "space_group": "Cmcm", "share_of_atoms": 0.571, "formation_energy_eV_per_atom": -0.764, "structure_is_from": "the Materials Project"}, {"formula": "YGa2", "space_group": "P6/mmm", "share_of_atoms": 0.429, "formation_energy_eV_per_atom": -0.773, "structure_is_from": "the Materials Project"}], "energy_above_that_mixture_meV_per_atom": 77}, "structure": {"cell": {"a": 4.14, "b": 10.805, "c": 13.89}, "sites": [["Y", "4c", 0, 0.0012, 0.25], ["Y", "8f", 0, 0.2946, 0.1013], ["Ga", "4a", 0, 0, 0], ["Ga", "4c", 0, 0.7237, 0.25], ["Ga", "8f", 0, 0.4179, 0.6009]], "relaxed_in": "r²SCAN", "before_relaxation": {"source": "a calculated one from the Alexandria database", "space_group": "Cmcm", "cell": {"a": 4.122, "b": 10.899, "c": 14.031}, "sites": [["Y", "4c", 0, 0.0012, 0.25], ["Y", "8f", 0, 0.2974, 0.1006], ["Ga", "4a", 0, 0, 0], ["Ga", "4c", 0, 0.7268, 0.25], ["Ga", "8f", 0, 0.416, 0.6008]]}}, "notes_on_the_results": {"notes": ["Another structure of this formula, one from our own calculations in space group Immm, lies 75 meV per atom below the crystal. That structure has a formation energy of −0.767 eV per atom and 22.6 Å³ per atom, and is listed with 7 atoms in its primitive cell. On its own mesh of k-points, that structure's gap is zero in r²SCAN.", "No lower state came from starting with parallel or opposed spins."]}, "run_times": {"relaxation_and_ground_state": ["The learned potential PET-MAD, first guess at the structure, which DFT may not use (14 atoms): 15 s on 4 vCPUs (AMD EPYC).", "r²SCAN single point, 2 runs (14 atoms): 12 s (120 k-points, light settings) and 22 s (40 k-points, spin-polarised) on 4 vCPUs (Intel Xeon).", "r²SCAN single point, 9 runs: from 9 s (14 atoms, 120 k-points, spin-polarised, light settings) to 26 s (28 atoms, 60 k-points, spin-polarised, light settings) on 16 vCPUs, summing to 2.1 min.", "r²SCAN relaxation (14 atoms, 180 k-points, 6 steps): 21 s on 16 vCPUs (Intel Xeon).", "r²SCAN single point with band energies (14 atoms, 180 k-points, bands at 150 k-points): 13 s on 16 vCPUs (AMD EPYC).", "Together these used 47 vCPU-minutes."]}}